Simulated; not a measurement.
{"formula": "Ba8CuIn2", "space_group": "C2/m", "property": "electric field gradients and quadrupole couplings", "method": {"name": "r²SCAN", "program": "dft", "known_error": "These runs use the DFT code's usual PAW data, as the ground state did."}, "notes": ["The gradients are for atoms at rest. Vzz is the tensor's principal value of largest size. A coupling is the size of eQVzz/h, for the isotope's tabulated quadrupole moment Q (Stone, IAEA, INDC(NDS)-0833, 2021). A site's number counts its element's sites in the structure's order.", "Spin–orbit coupling is left out, which can move the gradients at and beside In. In our tests it moved some heavy elements' by next to nothing, and Bi's in Bi₂Se₃ by over half.", "The gradients are those of the magnetic state, whose order, uneven filling of the orbitals or slight distortion can give a site a gradient or an asymmetry that the structure's symmetry forbids. Where it makes a site's atoms differ, the largest is given. An NQR line leaves out the hyperfine field of that order, which would split it."], "caution": "Some of these results are doubtful; see the notes after them.", "values": {"sites": {"Ba1": {"Vzz_1e21_V_per_m2": 6.29, "asymmetry": 0.59, "isotope": "137Ba", "quadrupole_coupling_size_MHz": 35.9, "highest_NQR_line_MHz": 19.0}, "Ba2": {"Vzz_1e21_V_per_m2": -3.35, "asymmetry": 0.5, "isotope": "137Ba", "quadrupole_coupling_size_MHz": 19.1, "highest_NQR_line_MHz": 9.94}, "Ba3": {"Vzz_1e21_V_per_m2": -2.13, "asymmetry": 0.43, "isotope": "137Ba", "quadrupole_coupling_size_MHz": 12.2, "highest_NQR_line_MHz": 6.27}, "Ba4": {"Vzz_1e21_V_per_m2": -6.01, "asymmetry": 0.52, "isotope": "137Ba", "quadrupole_coupling_size_MHz": 34.3, "highest_NQR_line_MHz": 17.9}, "Cu": {"Vzz_1e21_V_per_m2": 1.72, "asymmetry": 0.07, "Vzz_axis": "at 24° to its shortest bond (to Ba)", "isotope": "63Cu", "quadrupole_coupling_size_MHz": 9.16, "highest_NQR_line_MHz": 4.58}, "In": {"Vzz_1e21_V_per_m2": -6.63, "asymmetry": 0.88, "isotope": "115In", "quadrupole_coupling_size_MHz": 124, "highest_NQR_line_MHz": 19.2}}}, "structure": {"cell": {"a": 21.141, "b": 5.999, "c": 8.191, "beta": 107.4}, "sites": [["Ba", "4i", 0.0981, 0, 0.4294], ["Ba", "4i", 0.1568, 0, 0.9574], ["Ba", "4i", 0.2918, 0, 0.7052], ["Ba", "4i", 0.4725, 0, 0.2044], ["Cu", "2a", 0, 0, 0], ["In", "4i", 0.3163, 0, 0.2934]], "relaxed_in": "r²SCAN", "starting_structure": "a calculated one from the Alexandria database"}, "ground_state": {"method": "r²SCAN", "program": "dft", "energy_above_hull_meV_per_atom": null, "magnetic_order": "antiferromagnetic"}, "notes_on_the_results": {"notes": ["At Ba1, Ba2, Ba3, Ba4 and In, a coarser mesh of k-points may change the gradient by up to a quarter, or by 0.04 × 10²¹ V/m² where it is small.", "Where the asymmetry is near 1, Vzz's sign and axis say little.", "The remaining notes are on the crystal's structure and ground state.", "Only some starts reach its moments, and DFT often gives such a metal moments that the real one lacks, so this one's may not be real.", "We don't give the energy above the hull, which is in doubt."]}, "run_times": {"this_property": ["r²SCAN single point with electric field gradients (11 atoms, 432 k-points, spin-polarised): 7.2 min on 16 vCPUs (Intel Xeon).", "r²SCAN single point with electric field gradients on a coarser k-mesh as a check (11 atoms, 200 k-points, spin-polarised): 4.4 min on 16 vCPUs (Intel Xeon).", "Together these used 3.1 vCPU-hours."]}}